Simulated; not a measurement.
{"material": "amorphous La₈₀Mg₁₂Sr₈ oxynitride with 6% N", "nominal_atomic_percent": {"La": 33.91, "Mg": 5.09, "N": 3.46, "O": 54.16, "Sr": 3.39}, "how_its_cells_were_made": "The learned potential PET-MAD-S 1.6 cooled 6 melts of about 98 atoms (starting temperature 3300 to 4100 K) at 72 to 270 K/ps, with its pressure corrected to DFT's, to 45% of their starting temperature, and then to 300 K in a few ps. VASP, in r²SCAN+rVV10 without spin, then relaxed each glass's atoms and volume at 0 K. Springs kept the hot anions from pairing. So fast a quench leaves more disorder than a real glass has, and the composition may really crystallise or unmix.", "cell": "Number 5 of 6. One cell's values scatter about the glass's.", "atoms_in_the_cell": {"La": 33, "Mg": 5, "N": 3, "O": 54, "Sr": 4}, "structure": {"method": "A learned potential's quench, last relaxed in r²SCAN+rVV10 by our DFT code.", "cubic_cell_side_angstrom": 12.049, "positions_angstrom": {"La": [[7.49, 2.76, 10.52], [6.34, 5.48, 8.53], [9.05, 0.64, 3.78], [6.12, 5.5, 4.13], [1.04, 6.65, 3.78], [5.09, 11.74, 9.54], [11.67, 2.82, 9.33], [8.22, 3.29, 6.25], [2.02, 0.54, 12.05], [11.77, 3.83, 5.98], [8.24, 8.7, 8.97], [11.53, 7.35, 7.11], [11.67, 10.2, 9.74], [6.63, 6.88, 12.02], [4.32, 8.26, 9.4], [3.26, 3.65, 3.35], [3.76, 3.55, 10.44], [11.94, 0.42, 6.69], [4.76, 2.53, 7.15], [9.98, 0.34, 0.11], [9.56, 6.37, 3.33], [6.71, 10.77, 5.89], [5.98, 0.51, 1.07], [0.33, 0.96, 3.21], [3.72, 9.61, 0.79], [0.47, 3.86, 0.73], [10.33, 9.77, 5.12], [9.74, 5.97, 11.63], [1.14, 6.46, 9.93], [3.39, 6.29, 0.94], [3.55, 11.74, 3.77], [8.95, 0.33, 8.57], [2.37, 9.69, 6.84]], "Mg": [[6.35, 3.63, 1.21], [9.09, 3.49, 1.98], [6.18, 2.14, 3.87], [7.48, 7.41, 6.21], [7.7, 10.62, 11.26]], "N": [[9.4, 10.52, 10.12], [6.82, 3.06, 8.19], [3.5, 10.24, 8.78]], "O": [[10.0, 2.83, 7.53], [1.82, 5.11, 2.14], [5.48, 2.61, 11.85], [7.36, 5.47, 6.34], [7.05, 10.94, 8.1], [9.62, 11.74, 6.33], [1.45, 7.77, 5.7], [9.65, 1.97, 10.55], [11.35, 0.32, 8.93], [8.29, 10.49, 4.23], [2.31, 8.15, 2.3], [6.82, 7.78, 4.41], [8.33, 4.32, 3.73], [8.57, 7.32, 1.29], [7.98, 4.35, 0.33], [8.09, 11.24, 1.07], [5.08, 4.77, 2.04], [1.67, 4.26, 4.88], [0.85, 2.36, 7.4], [5.22, 7.88, 1.52], [2.22, 5.01, 11.43], [5.17, 5.61, 10.74], [11.23, 7.8, 9.59], [10.92, 11.24, 3.24], [4.17, 4.46, 8.16], [0.42, 5.37, 7.87], [10.44, 1.92, 1.82], [2.13, 11.19, 1.98], [11.12, 8.17, 3.42], [1.8, 2.15, 1.84], [2.86, 7.94, 11.3], [10.54, 5.03, 1.7], [5.27, 3.45, 4.98], [12.04, 9.89, 7.23], [7.37, 2.16, 2.24], [0.03, 11.23, 11.95], [10.95, 1.83, 4.79], [8.03, 6.52, 10.02], [3.87, 6.09, 4.39], [6.44, 9.13, 10.86], [7.05, 1.06, 5.23], [1.29, 2.38, 11.0], [2.48, 7.52, 8.26], [7.14, 0.44, 10.8], [4.39, 10.29, 5.44], [4.03, 1.65, 9.11], [6.31, 7.78, 7.79], [4.62, 1.52, 2.94], [4.19, 11.68, 11.76], [9.16, 8.31, 6.7], [5.16, 10.61, 2.42], [11.06, 5.95, 5.19], [11.49, 4.83, 10.83], [1.57, 11.92, 5.05]], "Sr": [[2.75, 5.72, 6.62], [7.35, 9.28, 2.38], [0.23, 9.65, 1.88], [4.36, 8.35, 3.89]]}}, "density": {"method": "The volume that VASP's r²SCAN+rVV10 gave after the learned potential's quench.", "known_error": "It was 4% from the measured density (root mean square) in 45 oxide glasses and dense films.", "g_per_cm3": 5.66}, "thermal_conductivity": {"method": "Calculated by the harmonic theory of Allen and Feldman, in r²SCAN+rVV10 without spin, by our plane-wave PAW DFT code. That relaxed the cell's atoms again at its volume, to 0.003 eV/Å, and found its force constants by perturbation theory, at 500 eV and Γ. They were interpolated to 4×4×4 wavevectors, with the long-ranged forces of the Born charges. A mode's diffusivity sums its couplings to the others by the heat flux, and we gave that sum's delta function a Gaussian's standard deviation of 0.81 meV, which is four spacings of the lower half of the modes. The modes have Bose–Einstein statistics, and the structure is frozen at every temperature. Anharmonicity, the long free paths of sound waves, any electrons' heat and a film's interfaces are left out.", "known_error": "It usually reads low, and it failed its check on films. For about 55 bulk oxide glasses at room temperature, it gave a median 0.8 of the measured value, and 0.65 to 1.1 for eight in ten. About a quarter of those were measured as diffusivities, which we multiplied by our own heat capacities. For 19 oxide and nitride films the median was 0.8 too, but that range was 0.5 to 1.6, and it predicted the changes between one laboratory's films no better than assuming none. In–Zn and In–Ga–Zn oxides read 0.45 to 0.75, and no oxide of Hf or Zr could be checked. Other temperatures are nearly unchecked, and the cold values can be much lower still, as Si₃N₄'s was at 100 K.", "cautions": ["Some of these results are doubtful; see the notes after them."], "at_300_k_w_per_m_k": 0.673, "along_x_y_and_z_at_300_k_w_per_m_k": [0.676, 0.694, 0.65], "by_temperature_w_per_m_k": {"100 K": 0.405, "150 K": 0.523, "200 K": 0.596, "250 K": 0.643, "300 K": 0.673, "400 K": 0.708, "500 K": 0.726, "600 K": 0.736}, "notes_on_the_results": {"cautions": ["In this cell, some interpolated modes away from Γ are imaginary, and are left out."]}}, "dielectric_response": {"method": "Perturbation theory in r²SCAN+rVV10 by our DFT code, on a shifted 2×2×2 mesh, with the ions' part from the harmonic modes at Γ. One soft mode can dominate that part in a cell.", "known_error": "These weren't themselves checked against measurements. In 356 oxide cells both constants were a median 2% above those of a method in VASP, whose static constant erred by about 25% against measured oxides. That one was 1.6 to 1.8 times too high for five of nine films with much La or Zr, and only 0.4 to 0.6 of the four highest measured constants, those of Nb₂O₅, SrTa₂O₆, LaLuO₃ and a bismuth borate.", "electronic_dielectric_constant": 4.2, "static_dielectric_constant": 23.3, "mean_born_charges_e": {"La": 3.92, "Mg": 1.92, "N": -3.23, "O": -2.58, "Sr": 2.48}}, "notes_on_the_results": {"remarks": ["2 of the 6 melts showed Bragg peaks at first, and ended amorphous only when cooled again, faster."]}, "run_times": ["r²SCAN+rVV10 relaxation, perturbation theory with a field and Allen–Feldman sums in our DFT code (99 atoms): 771 s on 16 vCPUs (AMD EPYC)."]}